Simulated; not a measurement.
{"formula": "SrNbIr", "space_group": "P4/nmm", "property": "plasma frequency and Fermi velocity", "method": {"name": "r²SCAN", "program": "The DFT code and BoltzTraP2 26.3.1", "known_error": "In our tests on 28 metals, its plasma frequencies missed the measured ones by 13% in the median and were mostly too high, most of all in the magnets Fe and FeSn, at 1.7 and 2.6 times the measured."}, "notes": ["BoltzTraP2 interpolated the bands from 320 irreducible k-points. The sums over the Fermi surface are at 300 K, without spin–orbit coupling. The plasma frequency is Drude's, unscreened. All electrons are taken to have one mean free path λ, which isn't calculated. Correlations that make electrons heavier are left out."], "structure": {"origin_choice": 2, "cell": {"a": 4.561, "c": 7.346}, "sites": [["Sr", "2c", 0.25, 0.25, 0.3548], ["Nb", "2a", 0.75, 0.25, 0], ["Ir", "2c", 0.25, 0.25, 0.8379]], "relaxed_in": "r²SCAN", "starting_structure": "a calculated one from the Alexandria database"}, "values": {"plasma_frequency_eV": 3.98, "rms_fermi_velocity_1e5_m_per_s": 4.78, "resistivity_times_mean_free_path_1e-16_ohm_m2": 15.1, "lowest_plasma_frequency_eV": 1.45, "highest_plasma_frequency_eV": 4.77, "resistivity_times_mean_free_path_along_best_axis_1e-16_ohm_m2": 10.5, "resistivity_times_mean_free_path_along_worst_axis_1e-16_ohm_m2": 116}, "ground_state": {"method": "r²SCAN", "program": "dft", "energy_above_hull_meV_per_atom": 14, "magnetic_order": "none"}, "notes_on_the_results": {"notes": ["The plasma frequency is 4.77 eV in the ab plane and 1.45 along c, with a root mean square of 3.98. On their own k-mesh, these sums have 0.68 states per eV and atom at the Fermi level.", "The resistivity times λ is 10.5 × 10⁻¹⁶ Ω m² in the ab plane and 116 along c, with a harmonic mean of 15.1."]}, "run_times": {"this_property": ["r²SCAN single point with band energies, 2 runs (6 atoms, 294 k-points): 14 s (bands at 60 k-points) and 15 s (bands at 144 k-points) on 4 vCPUs (AMD EPYC).", "r²SCAN single point with band energies, 3 runs (6 atoms, 294 k-points, bands at 320 k-points): 8 to 9 s each on 16 vCPUs (AMD EPYC), summing to 25 s.", "BoltzTraP2, band interpolation and Boltzmann transport, 3 runs (6 atoms, 4 bands): from 3 s (60 irreducible k-points) to 4 s (320 irreducible k-points) on 4 vCPUs (AMD EPYC), summing to 10 s.", "Together these used 9.3 vCPU-minutes."]}}